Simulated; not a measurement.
{"material": "amorphous SiO₂/largely crystalline HfO₂ with an oxide layer of 50% Ge and 50% Y", "family": "dipole layers between amorphous silica and largely crystalline hafnia", "design": {"dopant": "Y", "codopant": "Ge", "share": 50}, "added_cations_1e14_per_cm2": {"Ge": 3.63, "Y": 3.63}, "method": "Learned potentials made this structure. NEP89 quenched the two films, and PET-MAD relaxed them, and then, with every mass set to 25 u, melted the middle of the stack at 5000 K, held it at 3200 K for 4.5 ps, cooled it to 1400 K in 9 ps and then to 100 K, and relaxed it. r²SCAN at 500 eV (PAW, Γ point, dipole correction) then relaxed it for up to 12 steps, towards 0.12 eV/Å. Atoms tagged 0 stayed where the potentials put them, and those tagged 2 moved as one body. The undoped stacks' and crystalline oxides' values were calculated beforehand in the DFT code, with the same PAW files. A threshold shift is the vacuum step of a blank, which is the same stack with a layer of HfO₂, less this stack's.", "check_against_measurements": "This method missed its check: for six elements, differences between mean shifts were 0.32 V off, where 0.25 was allowed and predicting no change gives 0.44. That supports a large change's direction, and not its size. The other quantities are unchecked. No measured shift was compared for Ge. Measured with Y alone, in other stacks: −0.14 V for 0.1 nm of its oxide, and −0.22 V for 0.7 nm (Zheng et al., IEEE Transactions on Electron Devices, 2022).", "limits": "There is no silicon channel, gate metal or fixed charge, and the layer was put at the interface by hand. The potentials have no explicit long-range electrostatics. PET-MAD's energies favour large dipoles more than r²SCAN's do, so it probably exaggerates differences between layers. The slab's free faces can set its gap. The melt's height is fixed by an assumed volume for each oxide, which the added thickness mostly repeats.", "note": "This is one small glass. Its step scatters from glass to glass by 0.6 to 1.2 V, depending on the layer, so only the mean of many is a prediction. A state's shares are as the DFT code divides it among the atoms, and another division would give other shares.", "zero_of_the_shifts": "The blank only adds HfO₂ to HfO₂, which should shift nothing, yet its vacuum step lies 0.26 ± 0.05 V from that of the stack with no layer, for an unknown cause. So the zero of these shifts is unsure by about that much, and those from the blank were mostly more negative than the measured ones. This layer's mean shift is negative from the blank and positive from the stack with no layer, so the calculation doesn't show which way it moves a threshold.", "threshold_shift_of_all_cells_V": {"mean": -0.162, "standard_error": 0.073, "cells": 127, "mean_from_the_stack_with_no_layer": 0.098}, "r2SCAN": {"vacuum_step_hafnia_less_silica_eV": -0.945, "slab_gap_eV": 4.172, "highest_filled_state_shares": {"Si": 0.0, "O": 0.95, "Hf": 0.01, "Y": 0.01, "Ge": 0.03}, "lowest_empty_state_shares": {"Si": 0.06, "O": 0.54, "Hf": 0.29, "Y": 0.02, "Ge": 0.09}, "threshold_shift_V": -1.457, "largest_force_left_eV_per_angstrom": 0.1, "dopants": {"Ge": {"effective_coordination_number": 4.39, "oxygen_bond_angstrom": 1.794, "share_of_its_oxygens_on_Si": 0.12, "share_of_its_oxygens_on_Hf": 0.69}, "Y": {"effective_coordination_number": 4.57, "oxygen_bond_angstrom": 2.224, "share_of_its_oxygens_on_Si": 0.5, "share_of_its_oxygens_on_Hf": 0.31}}, "Si_O_Si_bridges": 43, "oxygens_on_one_Si": 10, "O_O_bonds": 0}, "structure_from_the_learned_potentials": {"cell_angstrom": [10.5, 10.5, 29.0], "elements": "Si O O O O O Si Si Si O O Si O O O O Si O Si O O Si Si O O O Si O O Si O O Si Si O Si O Si O O Si Si Si O O O O O Si O O O O O O O O O Si O O O Si O Si O Si O O O Si O Hf Hf Hf O O O O O O O O O O O O Hf Hf Hf O O Hf Hf Hf O Hf Hf O Hf Hf O O O O O Hf O O O Hf Hf O Hf O O O Hf O Hf O O O O O O O O Hf O O O O O O Hf Hf Hf O Hf O O O O O O O O Y Y O Ge O Ge Y Y O O O Ge O O O Ge O O", "tags": "1110001011101001010110000001010001111000110010010101001010110110100101012222112221122111111211222121212111221111211122122111122222122121222111221111111111111111111111", "positions_angstrom": [[1.502, 4.61, 10.983], [8.93, 5.197, 9.798], [3.319, 7.714, 9.757], [1.648, 9.165, 5.562], [3.771, 7.743, 5.184], [7.476, 1.032, 5.825], [3.88, 0.874, 11.122], [8.667, 5.42, 8.238], [4.658, 6.593, 15.058], [2.424, 0.505, 11.731], [4.943, 4.853, 10.923], [5.131, 8.196, 5.971], [10.324, 10.433, 12.589], [7.151, 5.95, 8.118], [3.136, 3.356, 7.128], [6.038, 8.606, 10.0], [9.757, 3.975, 6.216], [7.729, 9.435, 12.717], [4.71, 3.02, 7.1], [4.306, 0.054, 9.797], [1.836, 4.149, 9.449], [0.182, 9.459, 6.178], [2.316, 7.725, 5.88], [6.136, 0.165, 7.847], [9.752, 8.157, 5.841], [8.655, 4.036, 7.405], [6.038, 0.501, 6.288], [1.449, 8.702, 11.388], [9.465, 2.635, 5.411], [0.032, 3.979, 13.467], [4.958, 1.707, 6.162], [1.26, 6.576, 5.461], [10.224, 6.617, 6.026], [2.343, 7.434, 11.0], [5.252, 0.77, 12.103], [5.014, 3.336, 10.211], [5.227, 9.578, 17.817], [5.891, 5.716, 7.13], [1.317, 1.88, 8.429], [0.708, 3.971, 6.933], [5.84, 10.049, 9.335], [4.02, 5.409, 12.259], [0.189, 0.71, 8.588], [9.818, 6.382, 7.597], [5.029, 8.06, 14.372], [0.458, 9.828, 7.754], [9.933, 0.17, 5.462], [6.436, 2.902, 10.965], [9.016, 1.282, 6.179], [3.803, 2.459, 10.798], [6.062, 6.858, 5.956], [0.219, 0.298, 10.138], [9.345, 1.273, 7.799], [4.539, 5.926, 8.021], [3.557, 6.981, 12.04], [2.402, 7.455, 7.491], [1.293, 6.22, 10.844], [9.585, 5.311, 5.288], [0.975, 10.251, 11.47], [2.739, 4.467, 12.037], [4.741, 8.423, 7.542], [8.05, 1.477, 12.289], [8.746, 0.131, 13.015], [5.104, 2.772, 8.644], [6.694, 1.314, 11.441], [5.697, 9.625, 5.465], [1.774, 3.389, 7.998], [0.711, 8.16, 15.092], [5.662, 4.224, 6.53], [4.574, 5.489, 13.779], [3.788, 7.325, 8.298], [6.95, 0.484, 10.121], [4.508, 4.503, 23.376], [8.008, 9.755, 23.394], [6.258, 1.838, 22.279], [8.008, 0.723, 22.002], [2.594, 7.332, 19.905], [10.456, 8.217, 17.736], [6.26, 8.461, 23.763], [4.509, 3.25, 21.791], [8.012, 8.504, 21.809], [7.835, 7.502, 18.241], [3.089, 9.961, 19.918], [6.256, 5.65, 23.809], [6.255, 0.404, 23.815], [8.095, 2.926, 15.204], [6.252, 2.072, 20.147], [3.046, 5.982, 18.32], [4.674, 8.707, 19.653], [6.241, 6.086, 18.456], [6.23, 7.298, 20.174], [4.508, 0.722, 21.994], [9.541, 6.264, 18.137], [0.961, 3.52, 19.748], [4.508, 9.757, 23.391], [1.008, 0.724, 21.995], [1.008, 4.504, 23.381], [7.968, 3.505, 19.438], [4.51, 8.502, 21.808], [6.195, 0.722, 18.462], [8.007, 4.502, 23.38], [9.647, 5.947, 16.098], [2.758, 0.407, 23.812], [9.492, 2.348, 17.181], [8.112, 10.457, 18.279], [1.05, 5.07, 14.091], [2.76, 7.092, 22.288], [9.755, 3.211, 23.754], [9.677, 2.164, 20.011], [0.134, 2.594, 14.325], [4.578, 3.357, 19.655], [0.973, 8.705, 19.659], [9.761, 8.463, 23.765], [8.106, 8.889, 19.722], [9.813, 4.655, 19.445], [6.345, 4.618, 19.921], [8.009, 5.978, 21.996], [9.757, 1.841, 22.283], [4.613, 4.71, 18.122], [9.76, 7.094, 22.289], [2.76, 5.651, 23.809], [2.758, 2.132, 20.281], [9.881, 9.932, 19.995], [9.838, 7.345, 20.068], [1.173, 5.78, 17.628], [2.759, 3.211, 23.747], [1.004, 3.25, 21.797], [9.759, 0.406, 23.816], [2.758, 1.84, 22.278], [8.008, 3.251, 21.794], [2.697, 4.565, 19.735], [9.758, 5.651, 23.809], [1.01, 5.975, 21.995], [1.384, 10.262, 18.345], [1.009, 8.501, 21.807], [10.078, 0.828, 18.365], [1.008, 9.758, 23.39], [6.259, 7.093, 22.288], [6.257, 3.209, 23.748], [1.1, 6.308, 15.592], [6.896, 2.616, 17.891], [3.242, 6.411, 15.926], [4.51, 5.976, 21.99], [2.758, 8.463, 23.761], [1.345, 2.164, 18.33], [6.209, 0.838, 16.197], [8.706, 0.501, 14.569], [5.989, 6.527, 16.075], [6.132, 8.144, 12.167], [6.372, 9.064, 15.947], [5.838, 3.941, 15.55], [2.669, 0.926, 18.926], [7.886, 4.986, 17.843], [10.023, 8.966, 16.106], [7.704, 5.204, 15.187], [7.933, 4.71, 11.561], [6.319, 9.886, 20.069], [9.034, 4.6, 13.435], [0.32, 3.836, 11.808], [9.517, 1.801, 15.483], [6.988, 6.277, 12.546], [4.226, 1.666, 18.363], [10.361, 0.198, 16.337], [6.61, 2.537, 16.097], [8.404, 8.541, 15.713], [4.56, 7.263, 18.242]]}, "structure_after_r2SCAN": {"cell_angstrom": [10.5, 10.5, 29.0], "elements": "Si O O O O O Si Si Si O O Si O O O O Si O Si O O Si Si O O O Si O O Si O O Si Si O Si O Si O O Si Si Si O O O O O Si O O O O O O O O O Si O O O Si O Si O Si O O O Si O Hf Hf Hf O O O O O O O O O O O O Hf Hf Hf O O Hf Hf Hf O Hf Hf O Hf Hf O O O O O Hf O O O Hf Hf O Hf O O O Hf O Hf O O O O O O O O Hf O O O O O O Hf Hf Hf O Hf O O O O O O O O Y Y O Ge O Ge Y Y O O O Ge O O O Ge O O", "tags": "1110001011101001010110000001010001111000110010010101001010110110100101012222112221122111111211222121212111221111211122122111122222122121222111221111111111111111111111", "positions_angstrom": [[1.626, 4.557, 10.93], [8.975, 5.161, 9.778], [3.312, 7.677, 9.757], [1.648, 9.165, 5.562], [3.771, 7.743, 5.184], [7.476, 1.032, 5.825], [3.903, 0.842, 11.125], [8.667, 5.42, 8.238], [5.054, 6.538, 14.853], [2.434, 0.473, 11.707], [5.047, 4.859, 10.806], [5.131, 8.196, 5.971], [10.314, 10.328, 12.553], [7.151, 5.95, 8.118], [3.136, 3.356, 7.128], [6.09, 8.537, 9.919], [9.757, 3.975, 6.216], [7.679, 9.391, 12.853], [4.71, 3.02, 7.1], [4.333, -0.003, 9.812], [1.937, 4.202, 9.382], [0.182, 9.459, 6.178], [2.316, 7.725, 5.88], [6.136, 0.165, 7.847], [9.752, 8.157, 5.841], [8.655, 4.036, 7.405], [6.038, 0.501, 6.288], [1.453, 8.667, 11.35], [9.465, 2.635, 5.411], [0.334, 3.771, 13.348], [4.958, 1.707, 6.162], [1.26, 6.576, 5.461], [10.224, 6.617, 6.026], [2.346, 7.393, 11.005], [5.265, 0.754, 12.109], [5.061, 3.31, 10.193], [5.817, 9.36, 17.402], [5.891, 5.716, 7.13], [1.317, 1.88, 8.429], [0.708, 3.971, 6.933], [5.859, 10.003, 9.321], [4.135, 5.398, 12.136], [0.189, 0.71, 8.588], [9.818, 6.382, 7.597], [5.374, 7.996, 14.148], [0.458, 9.828, 7.754], [9.933, 0.17, 5.462], [6.473, 2.841, 10.944], [9.016, 1.282, 6.179], [3.854, 2.423, 10.779], [6.062, 6.858, 5.956], [0.225, 0.288, 10.135], [9.345, 1.273, 7.799], [4.539, 5.926, 8.021], [3.579, 6.951, 12.02], [2.402, 7.455, 7.491], [1.311, 6.156, 10.894], [9.585, 5.311, 5.288], [0.992, 10.214, 11.448], [2.895, 4.426, 11.925], [4.741, 8.423, 7.542], [8.073, 1.397, 12.279], [8.767, 0.067, 13.014], [5.104, 2.772, 8.644], [6.7, 1.265, 11.443], [5.697, 9.625, 5.465], [1.774, 3.389, 7.998], [1.202, 8.029, 14.724], [5.662, 4.224, 6.53], [4.869, 5.491, 13.546], [3.788, 7.325, 8.298], [6.972, 0.406, 10.143], [5.038, 4.322, 22.983], [8.538, 9.574, 23.001], [6.788, 1.658, 21.886], [8.538, 0.542, 21.609], [3.067, 7.136, 19.559], [11.013, 8.025, 17.347], [6.79, 8.28, 23.37], [5.039, 3.069, 21.398], [8.542, 8.324, 21.416], [8.369, 7.321, 17.895], [3.577, 9.769, 19.516], [6.786, 5.469, 23.416], [6.785, 0.223, 23.422], [8.471, 2.894, 15.086], [6.817, 1.881, 19.755], [3.528, 5.796, 17.99], [5.188, 8.565, 19.274], [6.74, 5.938, 18.114], [6.784, 7.176, 19.796], [5.038, 0.542, 21.601], [10.04, 6.08, 17.835], [1.473, 3.354, 19.363], [5.038, 9.576, 22.998], [1.538, 0.543, 21.602], [1.538, 4.323, 22.988], [8.483, 3.284, 18.981], [5.041, 8.321, 21.414], [6.674, 0.559, 18.045], [8.537, 4.322, 22.986], [10.114, 5.86, 15.791], [3.288, 0.226, 23.419], [9.751, 2.201, 17.102], [8.589, 10.3, 17.899], [1.419, 4.795, 13.964], [3.29, 6.912, 21.895], [10.285, 3.03, 23.362], [10.228, 1.965, 19.686], [0.388, 2.359, 14.152], [5.148, 3.17, 19.232], [1.505, 8.519, 19.291], [10.291, 8.282, 23.372], [8.557, 8.717, 19.352], [10.278, 4.446, 19.094], [6.885, 4.445, 19.536], [8.539, 5.797, 21.603], [10.288, 1.66, 21.89], [5.118, 4.554, 17.737], [10.29, 6.913, 21.896], [3.29, 5.47, 23.416], [3.243, 1.937, 19.885], [10.368, 9.72, 19.62], [10.379, 7.156, 19.69], [1.634, 5.545, 17.33], [3.29, 3.03, 23.354], [1.534, 3.07, 21.404], [10.289, 0.225, 23.423], [3.288, 1.659, 21.884], [8.538, 3.07, 21.401], [3.236, 4.352, 19.369], [10.288, 5.47, 23.416], [1.54, 5.795, 21.602], [1.869, 10.082, 17.958], [1.539, 8.32, 21.414], [10.566, 0.623, 18.098], [1.538, 9.577, 22.997], [6.789, 6.912, 21.894], [6.787, 3.028, 23.355], [1.534, 6.174, 15.332], [7.068, 2.586, 17.532], [3.662, 6.324, 15.722], [5.04, 5.795, 21.598], [3.288, 8.282, 23.368], [1.809, 1.996, 17.93], [6.481, 0.804, 15.841], [8.763, 0.417, 14.573], [6.408, 6.417, 15.792], [6.326, 7.932, 12.042], [6.944, 9.137, 15.405], [6.165, 3.857, 14.977], [3.141, 0.754, 18.532], [8.368, 4.825, 17.438], [10.52, 8.818, 15.761], [8.128, 5.193, 14.976], [8.113, 4.519, 11.549], [6.796, 9.752, 19.693], [9.388, 4.483, 13.284], [0.559, 3.598, 11.686], [9.78, 1.677, 15.378], [7.344, 6.17, 12.526], [4.697, 1.454, 17.984], [10.755, 0.099, 16.005], [6.854, 2.514, 15.734], [8.918, 8.346, 15.348], [5.041, 7.075, 17.955]]}, "run_times": ["melt and quench of 2 cells with the learned potential PET-MAD, 64 runs (166 atoms): 2,985 to 5,822 s each on 4 vCPUs (AMD EPYC, Intel Xeon).", "r²SCAN relaxation, 128 runs (166 atoms): 103 to 894 s each on 16 vCPUs (AMD EPYC, Intel Xeon).", "HSE06 single point, 4 runs (166 atoms): 470 to 863 s each on 16 vCPUs (AMD EPYC, Intel Xeon)."]}